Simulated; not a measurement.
{"formula": "Li4NiCuGa2", "space_group": "P-4m2", "property": "Bader charges", "method": {"name": "r²SCAN, with Bader's analysis of the density", "program": "our DFT code", "known_error": "In our tests on over 100 crystals, our DFT code's and VASP's mean charges of an element differed by 0.01 e in the median, and by about 0.3 e at most, in perchlorates, where our DFT code's match a calculation with all the electrons."}, "notes": ["A Bader charge is not an oxidation state: in a salt it's usually smaller, and in an alloy it also counts how the atoms share the space.", "Our own script averages the atoms' charges, and gives any maximum of the density on a bond between two like atoms of a non-metal or metalloid to those atoms.", "Electrons between the atoms, as in an electride, count as an atom's unless the density has a maximum there."], "values": {"mean_charges_e": {"Li": 0.84, "Ni": -0.98, "Cu": -0.88, "Ga": -0.74}, "mean_basin_volumes_Å3": {"Li": 3.3, "Ni": 20.8, "Cu": 21.5, "Ga": 23.4}}, "structure": {"cell": {"a": 4.161, "c": 5.917}, "sites": [["Li", "1a", 0, 0, 0], ["Li", "1c", 0.5, 0.5, 0.5], ["Li", "2g", 0, 0.5, 0.2482], ["Ni", "1b", 0.5, 0.5, 0], ["Cu", "1d", 0, 0, 0.5], ["Ga", "2g", 0, 0.5, 0.7634]], "relaxed_in": "r²SCAN", "starting_structure": "a calculated one from the Open Quantum Materials Database"}, "ground_state": {"method": "r²SCAN", "program": "our DFT code", "energy_above_hull_meV_per_atom": 10, "magnetic_order": "none"}, "run_times": {"this_property": ["Our DFT code, r²SCAN single point with Bader charges (8 atoms, 864 k-points): 31 s on 4 vCPUs (Intel Xeon)."]}}